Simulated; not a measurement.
{"formula": "Ga2GeTe4", "space_group": "I-4", "property": "Pockels effect", "method": {"name": "r²SCAN perturbation theory for χ⁽²⁾, the Raman tensors and the Born charges, and r²SCAN+rVV10 finite displacements for the vibrations at Γ, in a clamped cell at 0 K and at low optical frequency", "program": "The DFT code, with our own scripts for combining those by Veithen, Gonze and Ghosez's formula", "known_error": "The error of these figures isn't known, since our tests against measurement counted no such run."}, "notes": ["The values leave out spin–orbit coupling."], "caution": "Some of these results are doubtful; see the notes after them.", "values": {"largest_r_pm_per_V": null, "largest_n3r_pm_per_V": null, "largest_n3r_over_the_permittivity_along_the_field_pm_per_V": null}, "structure": {"cell": {"a": 6.429, "c": 11.164}, "sites": [["Ga", "2a", 0, 0, 0], ["Ga", "2c", 0, 0.5, 0.25], ["Ge", "2b", 0, 0, 0.5], ["Te", "8g", 0.2245, 0.2378, 0.8591]], "relaxed_in": "r²SCAN+rVV10", "starting_structure": "a calculated one from the Open Quantum Materials Database"}, "ground_state": {"method": "r²SCAN+rVV10", "program": "dft", "energy_above_hull_meV_per_atom": 109, "magnetic_order": "none"}, "notes_on_the_results": {"notes": ["This run failed a check, so its figures are only in these notes, as calculated, and aren't given as values. In r²SCAN+rVV10 the gap is only 0.28 eV, under our limit of 0.3 eV, below which a response of third order may be far off.", "The electrons' response keeps r²SCAN's own gap, which is about 0.3 eV on its k-mesh, though a mesh can miss the band edges. The cell is clamped, as above its acoustic resonances, so the part that a piezoelectric strain adds is left out.", "r in pm/V, with its electrons' and its ions' parts in brackets, and x, y and z along a, b and c: r₅₁ = −4.77 (−2.74, −2.03), r₄₁ = −4.01 (−0.93, −3.07), r₁₃ = −2.87 (−2.23, −0.64), r₆₃ = −0.60 (−0.76, +0.16), and symmetry gives the rest.", "The largest coefficient for any polarisation of the light and direction of the field is 6.41 pm/V, for light polarised at θ = 47° from z and φ = 6° from x, and a field at θ = 76° from z and φ = 34° from x. The clamped permittivity along that field is 17.4.", "Of that coefficient, taken as positive, the electrons give +2.92 pm/V and the ions +3.49. The ions' largest part comes from the vibration at 40 cm⁻¹ (+3.79 pm/V, with its kinetic energy 87% on Te).", "The electrons' refractive index n at low frequency is 3.506 for light polarised across c and 3.162 along it. A field E changes the refractive index n by −n³rE/2.", "The product n³r reaches 240 pm/V, for about the same light and field as r.", "The ratio of n³r to the clamped permittivity along the field reaches 14.2 pm/V, for light polarised at θ = 54° from z and φ = 6° from x, and a field at θ = 57° from z and φ = 34° from x. There n is 3.374, the clamped permittivity is 16.3, and r is 6.03 pm/V, of which the electrons give +2.99 pm/V and the ions +3.04. The ions' largest part comes from the vibration at 40 cm⁻¹ (+3.14 pm/V, with its kinetic energy 87% on Te).", "The remaining notes are on the crystal's structure and ground state.", "In a separate calculation of its elastic constants at 0 K, a strain lowered the structure's energy, so it came out mechanically unstable. These values are for it undistorted.", "In r²SCAN+rVV10, a gap as narrow as this crystal's is often half the real one, or less."]}, "run_times": {"this_property": ["r²SCAN DFPT Raman tensors and χ⁽²⁾ with their ground state (7 atoms, 4×4×4 k-mesh, 6×6×6 k-mesh for the density and further k-points of its own for the field's response): 6.3 min on 16 vCPUs (Intel Xeon).", "r²SCAN+rVV10 finite-difference Γ-point phonons with their ground state (7 atoms, 5×5×5 k-mesh): 92 s on 16 vCPUs (Intel Xeon).", "r²SCAN DFPT permittivity and Born charges with their ground state (7 atoms, 5×5×5 k-mesh, further k-points of its own for the field's response): 47 s on 16 vCPUs (Intel Xeon).", "Together these used 2.3 vCPU-hours."]}}